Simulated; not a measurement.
{"formula": "MgAl10O16", "space_group": "R3m", "property": "thermal expansion", "method": {"name": "the quasi-harmonic approximation to first order (Grüneisen's relation), by finite displacements in r²SCAN", "program": "The DFT code for the forces and stresses, with our own scripts for the phonons and their sums", "known_error": "In our test of r²SCAN on 31 insulators without moments, mostly simple and all bonded in three dimensions, the mean coefficient near 300 K was typically 9% from the measured one, and nine in ten were within 20%, while the seven whose axes were compared, all uniaxial, were typically 1 × 10⁻⁶/K off along an axis and 4 at worst, which a crystal that expands more may exceed."}, "notes": ["The phonons are frozen waves at 3 special wavevectors, in supercells of up to 54 atoms, with the crystal pulled and pushed by up to 0.8%.", "The modes and the stiffness are kept as at 0 K, so above 300 K a real crystal's coefficient usually rises further than these do.", "The full quasi-harmonic approximation, which lets the crystal soften as it swells and here, as a simplification, takes each frequency as a straight line in the strain, tends to overshoot in insulators.", "The listed modes are at the volume of 0 K, and their Grüneisen parameters are for pressure from all sides. A single mode's is less sure than a group's, above all at a low frequency.", "Left out are defects, melting and other changes of phase, and any anharmonicity beyond the modes' shift with strain.", "A mean coefficient is over the directions, and at one temperature unless a range is named. The bulk moduli are Reuss's bound. Those at 0 and 300 K are the static lattice's at those temperatures' volumes, so they have only the softening that comes from swelling. The modes are grouped by frequency, and their Grüneisen parameters are weighted by heat capacity. Those, the thermal pressures and any compliances are at the volume of 0 K with zero-point motion, and the mean coefficient is the thermal pressure over three times the modulus there.", "Wavevectors q are in the reciprocal axes of the conventional cell.", "The remaining notes are on the crystal's structure and ground state.", "The gap in r²SCAN is typically 20 to 30% too narrow, by our tests."], "values": {"mean_linear_expansion_at_300_K_1e-6_per_K": 5.0, "expansion_by_axis_at_300_K_1e-6_per_K": {"a": 5.2, "b": 5.2, "c": 4.7}, "thermal_pressure_by_axis_at_300_K_MPa_per_K": {"a": 3.2, "b": 3.2, "c": 2.8}, "compliances_at_0_K_per_TPa": {"S11 + S12": 2.08, "S13": -0.54, "S33": 2.94}, "mean_linear_expansion_by_temperature_1e-6_per_K": {"100 K": 0.8, "200 K": 3.2, "300 K": 5.0, "400 K": 6.1, "500 K": 6.7, "700 K": 7.4, "1000 K": 7.7, "1300 K": 7.9}, "mean_linear_expansion_from_300_to_1000_K_1e-6_per_K": 7.0, "fully_quasi_harmonic_expansion_at_300_K_1e-6_per_K": 5.1, "mean_gruneisen_parameter_at_300_K": 1.07, "mean_frequency_by_third_of_the_modes_cm-1": {"lowest": 280, "middle": 479, "highest": 703}, "gruneisen_parameter_by_third_of_the_modes": {"lowest": 0.8, "middle": 1.2, "highest": 1.3}, "part_of_mean_expansion_by_third_of_the_modes_1e-6_per_K": {"lowest": 1.8, "middle": 2.0, "highest": 1.3}, "thermal_pressure_at_300_K_MPa_per_K": 3.0, "zero_point_swelling_percent_of_volume": 0.9, "volume_at_300_K_Å3_per_atom": 9.39, "density_at_300_K_g_per_cm3": 3.6, "static_bulk_modulus_GPa": 208, "bulk_modulus_at_0_K_GPa": 201, "bulk_modulus_at_300_K_GPa": 200, "heat_capacity_at_constant_pressure_at_300_K_J_per_K_mol_atoms": 16.2, "specific_heat_at_300_K_J_per_g_K": 0.794, "calculated_wavevectors": [{"at": "q = (0, 0, 3/2)", "percent_of_zone": 25.0, "modes_as_cm-1_and_gruneisen_parameter": [[79, -0.2], [79, -0.2], [100, 0.5], [100, 0.5], [165, 1.4], [192, 1.02], [230, 1.53], [235, 0.77], [235, 0.77], [267, 1.32], [267, 1.32], [274, 0.18], [283, 1.33], [283, 1.33], [296, 0.38], [296, 0.38], [306, 1.19], [316, 0.97], [316, 0.97], [318, 0.55], [318, 0.55], [338, 1.11], [339, 0.86], [346, 0.92], [346, 0.92], [362, 0.88], [366, 1.02], [366, 1.02], [387, 1.15], [388, 1.08], [388, 1.08], [398, 1.1], [398, 1.1], [436, 1.42], [436, 1.42], [445, 0.52], [455, 0.79], [466, 1.28], [466, 1.28], [477, 1.69], [477, 1.69], [482, 1.33], [482, 1.33], [519, 1.24], [533, 1.43], [533, 1.43], [542, 1.38], [546, 1.54], [556, 1.51], [558, 1.34], [558, 1.34], [563, 1.15], [563, 1.15], [586, 1.56], [592, 1.44], [592, 1.44], [601, 1.74], [602, 1.23], [602, 1.23], [613, 0.93], [613, 0.93], [626, 1.31], [638, 1.08], [638, 1.08], [640, 1.11], [666, 1.06], [666, 1.06], [681, 1.22], [700, 1.14], [700, 1.14], [738, 1.28], [758, 1.19], [762, 1.44], [762, 1.44], [773, 1.16], [804, 1.34], [804, 1.34], [805, 1.19], [835, 1.04], [880, 0.99], [917, 1.13]]}, {"at": "q = (1/2, 0, 1/2)", "percent_of_zone": 25.0, "modes_as_cm-1_and_gruneisen_parameter": [[167, 0.3], [175, 0.36], [186, 0.59], [195, 0.96], [207, 0.78], [212, 0.63], [222, 0.88], [257, 1.0], [263, 1.06], [264, 0.63], [278, 1.24], [293, 0.58], [294, 0.57], [300, 0.77], [301, 0.86], [307, 0.98], [318, 0.77], [323, 0.84], [333, 1.3], [334, 0.81], [337, 1.01], [346, 1.01], [351, 1.59], [360, 0.86], [361, 0.8], [381, 1.05], [383, 0.97], [385, 0.93], [406, 0.95], [407, 1.44], [411, 1.28], [414, 1.32], [427, 1.29], [434, 1.37], [442, 1.19], [447, 1.25], [454, 0.82], [455, 1.36], [460, 1.45], [477, 1.21], [477, 1.53], [483, 1.43], [487, 1.17], [492, 1.22], [506, 1.23], [511, 1.31], [519, 0.95], [526, 1.28], [526, 1.37], [538, 1.07], [543, 1.05], [551, 1.21], [555, 1.13], [558, 1.21], [578, 1.76], [583, 1.62], [593, 1.16], [598, 1.47], [600, 1.56], [612, 1.19], [618, 1.76], [620, 1.13], [648, 1.31], [654, 1.0], [657, 1.3], [658, 1.46], [670, 1.11], [673, 0.95], [683, 1.36], [685, 1.21], [723, 1.09], [736, 1.43], [762, 1.42], [772, 1.15], [801, 1.06], [804, 1.33], [820, 1.11], [831, 1.19], [843, 1.08], [876, 1.08], [895, 1.09]]}, {"at": "q = (0, 1/2, 1)", "percent_of_zone": 50.0, "modes_as_cm-1_and_gruneisen_parameter": [[157, 0.4], [165, 0.5], [186, 1.02], [193, 1.02], [205, 0.26], [218, 0.47], [226, 0.1], [227, 0.59], [253, 0.7], [266, 1.48], [282, 0.39], [290, 1.09], [294, 0.7], [297, 1.02], [309, 1.0], [315, 0.87], [323, 1.33], [324, 0.94], [337, 1.23], [341, 0.77], [344, 0.83], [350, 1.25], [355, 1.36], [366, 1.16], [369, 1.11], [377, 0.92], [378, 0.95], [392, 1.07], [396, 1.08], [407, 0.88], [411, 0.86], [416, 1.22], [422, 0.87], [431, 1.86], [438, 1.39], [450, 1.63], [451, 1.31], [454, 0.86], [459, 1.14], [471, 1.06], [480, 1.53], [483, 1.16], [487, 1.19], [494, 1.44], [507, 1.05], [509, 1.23], [516, 1.21], [519, 1.26], [533, 1.26], [535, 1.09], [545, 1.28], [546, 1.15], [565, 1.37], [573, 1.45], [576, 1.46], [577, 1.61], [589, 1.25], [591, 1.56], [598, 1.45], [610, 1.06], [628, 1.82], [632, 0.94], [635, 1.42], [639, 1.04], [658, 1.21], [665, 1.42], [672, 1.28], [676, 1.0], [688, 1.14], [692, 1.27], [701, 1.26], [753, 1.26], [762, 1.41], [767, 1.1], [786, 1.18], [804, 1.33], [811, 1.11], [843, 1.17], [853, 1.05], [874, 1.08], [893, 1.1]]}]}, "structure": {"cell": {"a": 5.659, "c": 27.115}, "sites": [["Mg", "3a", 0, 0, 0.0002], ["Al", "3a", 0, 0, 0.1186], ["Al", "3a", 0, 0, 0.3121], ["Al", "3a", 0, 0, 0.5], ["Al", "3a", 0, 0, 0.6207], ["Al", "9b", 0.1613, 0.8387, 0.8894], ["Al", "9b", 0.168, 0.832, 0.3964], ["O", "3a", 0, 0, 0.1873], ["O", "3a", 0, 0, 0.4343], ["O", "3a", 0, 0, 0.6873], ["O", "3a", 0, 0, 0.9275], ["O", "9b", 0.1542, 0.8458, 0.2675], ["O", "9b", 0.1654, 0.8346, 0.7625], ["O", "9b", 0.1659, 0.8341, 0.5236], ["O", "9b", 0.1871, 0.8129, 0.0214]], "relaxed_in": "r²SCAN", "starting_structure": "a calculated one from the Materials Project"}, "ground_state": {"method": "r²SCAN", "program": "dft", "energy_above_hull_meV_per_atom": 30, "magnetic_order": "none"}, "notes_on_the_results": {"notes": ["As a check, a set that samples the zone more coarsely (one special wavevector, in a supercell of 54 atoms) gives a mean coefficient of 5.1 × 10⁻⁶/K and a mean Grüneisen parameter of 1.07, both at 300 K. Along an axis the two sets' coefficients differ by up to 0.2 × 10⁻⁶/K. Both sets were chosen by the learned potentials PET-OMAD and PET-MAD, which give 5.1 and 5.7 × 10⁻⁶/K for the mean coefficient at 300 K, on structures that the potentials relaxed and DFT didn't.", "In the coarser set of wavevectors, the Grüneisen parameters of the groups of modes differ by up to 0.03, and their mean frequencies by up to 2%.", "Modes with a negative Grüneisen parameter cancel under 1% of what the rest adds to the mean coefficient. In the coarser set that share is 0%.", "In DFT the crystal has no imaginary mode at the wavevectors that were calculated for these numbers, near the volume that zero-point motion gives it. It is stable throughout the zone in the learned potentials PET-OMAD, PET-MAD and PET-OMat, on structures that the potentials relaxed and DFT didn't.", "A separate calculation of its harmonic spectrum, by frozen waves, found no imaginary mode at its own wavevectors."]}, "run_times": {"this_property": ["The learned potential PET-OMAD, relaxation, and quasi-harmonic phonons in supercells (27-atom unit cell): 6.2 min on 4 vCPUs (Intel Xeon).", "The learned potential PET-MAD, relaxation, and quasi-harmonic phonons in supercells (27-atom unit cell): 6.0 min on 4 vCPUs (Intel Xeon).", "The learned potential PET-OMat, relaxation, and quasi-harmonic phonons in supercells (27-atom unit cell): 6.8 min on 4 vCPUs (Intel Xeon).", "r²SCAN single point, 50 runs (27 atoms, 108 k-points): 12 to 49 s each on 4 vCPUs, summing to 17 min.", "r²SCAN single point, 468 runs (54 atoms): from 6 s to 39 s (both of those: 16 k-points) on 16 vCPUs, summing to 1.7 h.", "Together these used 30 vCPU-hours."]}}